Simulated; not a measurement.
{"formula": "Ni2RuPt3", "space_group": "Cmmm", "property": "relaxed structure and formation energy", "method": {"name": "r²SCAN", "program": "dft", "known_error": "On magnetic metals in our tests, it missed measured formation enthalpies by 0.08 eV per atom and volumes by 2% on average. Its competing phases and elements may have used any of our builds. Put on one zero, their energies agreed within 0.13 meV per atom in nine of ten, but about one magnetic run in fifty ended in another state."}, "notes": ["A learned potential took the relaxation's first steps, and DFT finished it. No distortion of lower symmetry was looked for, except any that an order of spins or orbitals brings, so the crystal may be unstable against one.", "The values with spin–orbit coupling rest on a further run, with no atom moved and the spins started along c. All the others leave it out.", "The hull is built from a list of measured and predicted phases of these elements, in the same method. Most of those were relaxed by a learned potential and then loosely by DFT, which in a few left the potential's cell as it was.", "In our tests the cohesive energies of 22 transition metals missed by 0.4 eV per atom on average, and a compound carries its elements' errors in proportion.", "The states at the Fermi level are averaged over about 0.1 eV.", "A label such as Ni1 counts that element's sites, in the structure's order.", "The formation energy is relative to ferromagnetic fcc Ni, hcp Ru and fcc Pt.", "Our list of phases has no other structure of this formula, so none was compared.", "The magnetic orders were compared without spin–orbit coupling, which is strong on Ru, and can change which is lowest.", "r²SCAN can give a metal moments that are too large, or that the real one lacks, and can choose the wrong order."], "structure": {"cell": {"a": 3.815, "b": 11.47, "c": 7.454}, "sites": [["Ni", "2a", 0, 0, 0], ["Ni", "2d", 0, 0, 0.5], ["Ni", "4i", 0, 0.3313, 0], ["Ru", "4j", 0, 0.3291, 0.5], ["Pt", "4l", 0, 0.5, 0.2453], ["Pt", "8n", 0, 0.1651, 0.2443]], "relaxed_in": "r²SCAN", "before_relaxation": {"source": "a calculated one from the Alexandria database", "space_group": "Cmmm", "cell": {"a": 3.845, "b": 11.585, "c": 7.484}, "sites": [["Ni", "2a", 0, 0, 0], ["Ni", "2d", 0, 0, 0.5], ["Ni", "4i", 0, 0.3339, 0], ["Ru", "4j", 0, 0.3295, 0.5], ["Pt", "4l", 0, 0.5, 0.2476], ["Pt", "8n", 0, 0.1654, 0.2435]]}}, "values": {"formation_energy_eV_per_atom": -0.05, "energy_above_hull_meV_per_atom": 56, "cohesive_energy_eV_per_atom": 5.49, "band_gap_eV": 0.0, "states_at_fermi_level_per_eV_per_atom": 1.07, "unenhanced_sommerfeld_coefficient_mJ_per_K2_per_mol_of_atoms": 2.52, "density_g_per_cm3": 16.37, "volume_Å3_per_atom": 13.59, "magnetic_order": "ferromagnetic", "kind_of_order_is_decided_in_this_method": true, "net_moment_μB_per_formula_unit": 3.21, "formation_energy_with_spin_orbit_eV_per_atom": -0.048, "band_gap_with_spin_orbit_eV": 0.0, "states_at_fermi_level_with_spin_orbit_per_eV_per_atom": 1.11, "dimensions_of_bonding": 3, "is_polar": false, "nearest_neighbours_Å": {"Ni–Pt": 2.63, "Ru–Ru": 2.63}, "neighbours": {"Ni1": "8 Pt (4 at 2.63 and 4 at 2.64 Å) and 4 Ni at 2.72 Å [cuboctahedron]", "Ni2": "8 Pt at 2.69 Å and 4 Ru at 2.74 Å [cuboctahedron]", "Ni3": "8 Pt (6 at 2.64 and 2 at 2.66 Å) and 4 Ni (2 at 2.67 and 2 at 2.72 Å) [cuboctahedron]", "Ru": "2 Ru at 2.63 Å, 8 Pt (2 at 2.68, 4 at 2.70 and 2 at 2.73 Å) and 2 Ni at 2.74 Å [cuboctahedron]", "Pt1": "6 Ni (2 at 2.64, 2 at 2.66 and 2 at 2.69 Å), 4 Pt at 2.69 Å and 2 Ru at 2.73 Å [cuboctahedron]", "Pt2": "5 Ni (1 at 2.63, 3 at 2.64 and 1 at 2.69 Å), 3 Ru (1 at 2.68 and 2 at 2.70 Å) and 4 Pt (2 at 2.69 and 2 at 2.73 Å) [cuboctahedron]"}, "lowest_mixture_of_other_formulas": [{"formula": "NiPt2", "space_group": "I4/mmm", "share_of_atoms": 0.5, "formation_energy_eV_per_atom": -0.125, "structure_is_from": "Alexandria"}, {"formula": "NiPt", "space_group": "P4/mmm", "share_of_atoms": 0.333, "formation_energy_eV_per_atom": -0.132, "structure_is_from": "the Materials Project"}, {"formula": "Ru", "share_of_atoms": 0.167}], "energy_above_that_mixture_meV_per_atom": 56}, "run_times": {"relaxation_and_ground_state": ["The learned potential PET-OMat, first guess at the structure, which DFT may not use (12 atoms): 7 s on 4 vCPUs (Intel Xeon).", "r²SCAN single point, 2 runs (12 atoms): 14 s (60 k-points, spin-polarised) and 14 s (300 k-points, light settings) on 4 vCPUs (AMD EPYC).", "r²SCAN single point, 45 runs (spin-polarised): from 9 s (12 atoms, 300 k-points, light settings) to 5.7 min (24 atoms, 150 k-points, light settings) on 16 vCPUs, summing to 34 min.", "r²SCAN relaxation, 6 runs (spin-polarised): from 17 s (12 atoms, 240 k-points, 2 steps) to 3.4 min (24 atoms, 180 k-points, 7 steps) on 16 vCPUs, summing to 6.5 min.", "r²SCAN single point with band energies (12 atoms, 540 k-points, bands at 204 k-points, spin-polarised): 59 s on 16 vCPUs (Intel Xeon).", "r²SCAN single point with density of states (12 atoms, 108 k-points, 864-point k-mesh for the density of states, spin-polarised): 21 s on 16 vCPUs (AMD EPYC).", "r²SCAN+SOC single point with density of states (12 atoms, 108 k-points, 864-point k-mesh for the density of states): 53 s on 16 vCPUs (AMD EPYC).", "Together these used 11 vCPU-hours."]}}